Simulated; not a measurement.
{"formula": "Cu2ZnSiS4", "space_group": "Pmn2_1", "property": "relaxed structure and ground state", "method": {"name": "r²SCAN+D4", "program": "dft", "in_general": "The crystal is relaxed with density functional theory in a plane-wave PAW code, using r²SCAN+D4, with spin. That is r²SCAN, a meta-GGA functional, with the D4 correction for dispersion forces. DFT starts from a learned potential's guess (PET-MAD or PET-OMat) where that lies near the starting structure, and from the starting structure too where the guess goes far. A few collinear magnetic orders are tried wherever a moment survives, and the relaxation keeps the starting symmetry unless such an order lowers it. All this is at 0 K, for perfectly ordered crystals, without zero-point energy, spin–orbit coupling or a Hubbard U. D4 adds an attraction between pairs of atoms, whose strength goes by their elements, their numbers of neighbours and their estimated charges, and a term for triples. For many elements the pairs' strength can change abruptly with the number of neighbours, which put steps of up to 40 meV per atom in the energies of their measured crystals as we scaled the cells. Such steps turned up with Be, Na, Mg, K, Ca, Cr, Mn, Fe, Co, Ni, Rb, Sr, Tc, Ru, Pd, In, Sn, Cs, Ba, Eu, Re, Os, Tl and Pb, though seldom with some of them. Smaller ones, of up to about 7 meV per atom, also turned up with some of the other elements, most often Mo and W."}, "values": {"volume_Å3_per_atom": 17.69, "density_g_per_cm3": 4.09, "formation_energy_eV_per_atom": -0.685, "band_gap_eV": 1.85, "least_direct_gap_eV": 1.85, "magnetic_order": "none"}, "structure": {"cell": {"a": 7.279, "b": 6.383, "c": 6.093}, "sites": [["Cu", "4b", 0.248, 0.1716, 0], ["Zn", "2a", 0, 0.3479, 0.4906], ["Si", "2a", 0, 0.6703, 0.9894], ["S", "2a", 0, 0.3549, 0.8734], ["S", "2a", 0, 0.6802, 0.3407], ["S", "4b", 0.2375, 0.8344, 0.8708]], "relaxed_in": "r²SCAN+D4", "starting_structure": "a measured one from the Crystallography Open Database", "before_relaxation": {"space_group": "Pmn2_1", "cell": {"a": 7.437, "b": 6.4, "c": 6.139}, "sites": [["Cu", "4b", 0.2474, 0.1743, 0], ["Zn", "2a", 0, 0.3475, 0.496], ["Si", "2a", 0, 0.6743, 0.9921], ["S", "2a", 0, 0.3611, 0.874], ["S", "2a", 0, 0.6784, 0.3411], ["S", "4b", 0.2373, 0.8276, 0.8783]]}}, "measured": ["Measured at an unlisted temperature: a = 7.437 Å, b = 6.400 Å and c = 6.139 Å (Rosmus and Aitken, Acta Crystallographica E, 2011; COD 2229829). The relaxed volume is 3.1% smaller. In the measured cell, the relaxed fractional coordinates put every atom within 0.06 Å of its measured place."], "notes_on_the_results": {"notes": ["Relaxed Cu₂ZnSiS₄: space group Pmn2_1, 16 atoms in the primitive cell, 17.69 Å³ per atom, 4.09 g/cm³", "Neighbours: Cu has 4 S (1 at 2.26, 1 at 2.28 and 2 at 2.29 Å) [CuS₄ tetrahedron, angles 106 to 113°]. Zn has 4 S (1 at 2.31, 1 at 2.33 and 2 at 2.35 Å) [ZnS₄ tetrahedron]. Si has 4 S (1 at 2.13, 1 at 2.14 and 2 at 2.15 Å) [SiS₄ tetrahedron]. S1 has 1 Si at 2.13 Å, 2 Cu at 2.29 Å and 1 Zn at 2.33 Å. S2 has 1 Si at 2.14 Å, 2 Cu at 2.28 Å and 1 Zn at 2.31 Å. S3 has 1 Si at 2.15 Å, 2 Cu at 2.26 and 2.29 Å and 1 Zn at 2.35 Å. The shortest Cu–Zn distance is 3.57 Å, Cu–Cu 3.61 Å, Zn–Si 3.64 Å and Cu–Si 3.64 Å.", "Formation energy: −0.685 eV per atom, from fcc Cu (space group Fm-3m), hcp Zn (space group P6_3/mmc), Si (space group Fd-3m) and orthorhombic S₈ (space group Fddd).", "Magnetism: no moments survive from a start with parallel spins.", "Band gap (r²SCAN+D4): 1.85 eV, direct, at Γ."]}, "run_times": {"this_calculation": ["r²SCAN+D4 single point, 2 runs (16 atoms): 20 s (36 k-points, spin-polarised) and 21 s (150 k-points) on 4 vCPUs (AMD EPYC).", "r²SCAN+D4 relaxation (16 atoms, 36 k-points, 5 steps): 16 s on 4 vCPUs (AMD EPYC).", "r²SCAN+D4 single point with band energies (16 atoms, 36 k-points, bands at 72 k-points): 17 s on 16 vCPUs (Intel Xeon).", "r²SCAN+D4 single point with band energies (16 atoms, 36 k-points, bands at 4 k-points): 9 s on 4 vCPUs (AMD EPYC).", "Together these used 8.9 vCPU-minutes."]}}